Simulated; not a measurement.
{"formula": "La2OSeF2", "space_group": "R-3m", "property": "point defect", "of": {"defect": "Cl on O's site"}, "method": {"name": "DD-RSH-CAM supercell at one k-point, with the atoms held where r²SCAN left them after a search in PBEsol, and corrected for its size", "program": "VASP 6.6.1, with our DFT code for the band gap and the permittivities, and pydefect 0.10.1 for the correction", "known_error": "Seventeen donors' levels were 0.19 eV from measured ones on average, but the six deeper than 0.1 eV were 0.4 off and the worst 1.7."}, "notes": ["Charges from +1 to −1 were calculated, in a supercell of 84 atoms whose images lie 11.0 Å apart. There, at one mean-value k-point, away from Γ, VASP relaxed ten defect structures with PBEsol, and then, with r²SCAN, the best at each charge that the defect held. A relaxation stops, often at its first step in the second functional, once it is predicted to gain under 4 meV more in the first or 8 meV in the second, and that gain is counted. One that runs out of steps may have up to 50 meV left. The size correction (after Kumagai and Oba) uses a static permittivity of 15.7 to 15.9 by axis.", "Only the nearest neighbours are listed, so longer bonds may be left out.", "In our tests on nine oxides of Zn, Cd or main-group metals, DD-RSH-CAM's gap was always wider than the measured one, by 0.7 eV on average. So this gap may be too wide, and levels may lie nearer one edge or both than is given.", "The remaining notes are on the crystal's structure and ground state.", "The gap in r²SCAN is typically 20 to 30% too narrow, by our tests."], "caution": "Some of these results are doubtful; see the notes after them.", "structure": {"cell": {"a": 4.154, "c": 44.643}, "sites": [["La", "6c", 0, 0, 0.1332], ["La", "6c", 0, 0, 0.2934], ["O", "6c", 0, 0, 0.1862], ["Se", "6c", 0, 0, 0.4207], ["F", "6c", 0, 0, 0.0358], ["F", "6c", 0, 0, 0.348]], "relaxed_in": "r²SCAN", "starting_structure": "a calculated one from the Open Quantum Materials Database"}, "values": {"host_band_gap_eV": 4.51, "stable_charges": null, "transition_levels": null}, "ground_state": {"method": "r²SCAN", "program": "our DFT code", "energy_above_hull_meV_per_atom": 16, "magnetic_order": "none"}, "notes_on_the_results": {"notes": ["VASP then ran DD-RSH-CAM on two of the defect's structures and on the perfect cell, with the atoms held. Those are the states that were stable in r²SCAN or might become so, and the hybrid hasn't tested any other charge. The valence-band top is the perfect cell's highest level, moved by r²SCAN's step from its k-point to the true top, and the gap of 4.5 eV is DD-RSH-CAM's by our DFT code. DD-RSH-CAM's share of exact exchange falls from 100% at short range to 22% at long range, which is the inverse of the crystal's electronic permittivity, and is half way between at 0.4 Å.", "A charge of −1 isn't counted, since its last carriers are probably the band's own, which only so small a cell holds near the defect.", "As the Fermi level rises through the gap, the defect's charge seems to go from +1 to −1. (+1/−1) isn't settled: at a charge of 0, the search for a trapped electron found only one that has at most a quarter of its orbital on any one atom, and whose depth this method can't give. Such a carrier can still be a small polaron that one atom shares with its neighbours. By r²SCAN or r²SCAN+rVV10, with the self-interaction taken out, most that we examined had over two thirds of their orbital on seven atoms. Whatever that state's energy, the charges +1 and −1 cross 3.79 eV above the valence-band top and 0.72 eV below the conduction-band bottom, so the donor level is at least that deep. The charge of −1 may not be stable at all, since the state at a charge of 0 may lie lower.", "Counting from the valence-band top, the study from r²SCAN's energies, in HSE06's gap of 3.8 eV, has (+1/−1) unsettled at 3.56 eV. Not all of that study's levels are settled.", "At a charge of +1, it has 4 La at 2.76 Å and 3 O at 3.05 Å, where O had 4 La at 2.37 to 2.48 Å and 3 O at 2.97 Å. At a charge of −1, it has 4 La at 2.75 to 2.80 Å and 3 O at 3.01 to 3.11 Å, where O had 4 La at 2.37 to 2.48 Å and 3 O at 2.97 Å.", "Much of the conduction-band bottom lies on La, whose 4f levels r²SCAN misplaces, so the defect's levels are less sure than usual. At a charge of −1 the extra electrons spread widely from each of the search's usual starting structures that settled in PBEsol, whose conduction band lies too low. A DX centre isn't ruled out.", "The remaining notes are on the crystal's structure and ground state.", "The crystal lies 16 meV per atom above another structure of this formula, one from OQMD in space group P6_3/m."]}, "run_times": {"this_property": ["Our DFT code, r²SCAN DFPT permittivity and Born charges with their ground state (12 atoms, 49 k-points, further k-points of its own for the field's response): 17 s on 16 vCPUs (AMD EPYC).", "Our DFT code, RPA@r²SCAN dielectric matrix at one q-point with its ground state (12 atoms, 4 k-points, 927 empty bands, 150 eV screening cutoff): 15 s on 16 vCPUs (AMD EPYC).", "Our DFT code, DD-RSH-CAM single point (12 atoms, 25 k-points): 31 s on 16 vCPUs (AMD EPYC).", "Our DFT code, DD-RSH-CAM's screened stand-in single point with band energies (12 atoms, 25 k-points, bands at 3 k-points): 36 s on 16 vCPUs (AMD EPYC).", "Our DFT code, r²SCAN single point (12 atoms, 49 k-points): 5 s on 4 vCPUs (AMD EPYC).", "Our DFT code, HSE06 single point with band energies (12 atoms, 25 k-points, bands at 3 k-points): 45 s on 16 vCPUs (AMD EPYC).", "Our DFT code, r²SCAN single point with band energies (12 atoms, 100 k-points, bands at 4 k-points): 11 s on 4 vCPUs (AMD EPYC).", "Our DFT code, r²SCAN DFPT Γ-point phonons, permittivity and Born charges with their ground state (12 atoms, 49 k-points, further k-points of its own for the field's response): 29 s on 16 vCPUs (AMD EPYC).", "pydefect, finite-size charge corrections, 18 runs: 2 to 4 s each on 4 vCPUs, summing to 42 s.", "Its runs, timed or not, include those on the perfect crystal, and the semilocal search for the defect's structures."]}}